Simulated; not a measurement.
{"material": "amorphous SiO₂/largely crystalline HfO₂ with an oxide layer of Ag, at 10.9×10¹⁴ cations/cm²", "family": "thinner and thicker dipole layers between amorphous silica and largely crystalline hafnia", "design": {"dopant": "Ag", "codopant": null, "share": 50, "cations": 12}, "added_cations_1e14_per_cm2": {"Ag": 10.88}, "method": "Learned potentials made this structure. NEP89 quenched the two films, and PET-MAD relaxed them, and then, with every mass set to 25 u, melted the middle of the stack at 5000 K, held it at 3200 K for 4.5 ps, cooled it to 1400 K in 9 ps and then to 100 K, and relaxed it. r²SCAN at 500 eV (PAW, Γ point, dipole correction) then relaxed it for up to 12 steps, towards 0.12 eV/Å. Atoms tagged 0 stayed where the potentials put them, and those tagged 2 moved as one body. The undoped stacks' and crystalline oxides' values were calculated beforehand in the DFT code, with the same PAW files. A threshold shift is the vacuum step of a blank, which is the same stack with a layer of HfO₂, less this stack's. The blank's layer has as many cations as this one. What HSE06 adds to the blank is taken from a blank with eight. No cell was tested for whether bonds still join the silica to the hafnia.", "check_against_measurements": "At this dose the method failed its check. With La, Al and Y, mean shifts from the blank were 0.37 V off, where predicting no shift gives 0.29, though the three came out in the measured order. From the stack with no layer, which wasn't the check's zero, they were 0.20 V off. The measured values were interpolated or scaled from other doses, and the other elements and quantities are unchecked at this one. No measured shift was compared for Ag.", "limits": "There is no silicon channel, gate metal or fixed charge, and the layer was put at the interface by hand. The potentials have no explicit long-range electrostatics. PET-MAD's energies favour large dipoles more than r²SCAN's do, so it probably exaggerates differences between layers. The slab's free faces can set its gap. The melt's height is fixed by an assumed volume for each oxide, which the added thickness mostly repeats.", "note": "This is one small glass. Its step scatters from glass to glass by 0.6 to 1.2 V, depending on the layer, so only the mean of many is a prediction. A state's shares are as the DFT code divides it among the atoms, and another division would give other shares.", "zero_of_the_shifts": "The blank only adds HfO₂ to HfO₂, which should shift nothing, yet its vacuum step lies 0.41 ± 0.05 V from that of the stack with no layer, for an unknown cause. So the zero of these shifts is unsure by about that much, and those from the blank were mostly more negative than the measured ones.", "threshold_shift_of_all_cells_V": {"mean": -1.134, "standard_error": 0.082, "cells": 111, "mean_from_the_stack_with_no_layer": -0.73}, "left_out_of_the_mean_because": "the gap was under 0.2 eV", "r2SCAN": {"vacuum_step_hafnia_less_silica_eV": -1.237, "slab_gap_eV": 0.17, "highest_filled_state_shares": {"O": 0.45, "Si": 0.01, "Hf": 0.01, "Ag": 0.54}, "lowest_empty_state_shares": {"O": 0.37, "Si": 0.01, "Hf": 0.02, "Ag": 0.61}, "threshold_shift_V": -0.834, "largest_force_left_eV_per_angstrom": 0.093, "dopants": {"Ag": {"effective_coordination_number": 2.27, "oxygen_bond_angstrom": 2.222, "share_of_its_oxygens_on_Si": 0.29, "share_of_its_oxygens_on_Hf": 0.71}}, "Si_O_Si_bridges": 46, "oxygens_on_one_Si": 4, "O_O_bonds": 0}, "structure_from_the_learned_potentials": {"cell_angstrom": [10.5, 10.5, 30.0], "elements": "O O O Si O O Si Si O O O O O O Si O O Si Si O O O Si O O Si Si Si Si O O O Si Si O O O O O O O O O Si O Si O O O O O O Si Si Si O Si O Si O Si O O Si O Si Si O O O O O O O Hf Hf O O O Hf O O O Hf O Hf Hf O O O O Hf O Hf O O Hf O Hf O Hf O O Hf O Hf O O O O O O Hf O O O O Hf Hf Hf O O O O O Hf O Hf O O O Hf Hf Hf O O Hf O Hf O O O O O Ag Ag O O O Ag Ag O Ag Ag Ag O Ag Ag Ag O Ag Ag", "tags": "010101000100110001111001111100000010100001110011001100111000000011110011212111122111122221111111211112222122122221112211222111121211211221221121111111111111111111", "positions_angstrom": [[1.491, 1.993, 8.948], [2.494, 4.033, 10.484], [9.067, 2.102, 5.442], [4.149, 8.94, 12.051], [9.126, 8.83, 7.599], [2.76, 6.397, 15.114], [10.117, 4.784, 8.323], [3.852, 3.66, 6.611], [1.049, 8.034, 7.666], [3.56, 8.315, 10.651], [8.272, 7.332, 5.599], [5.706, 0.946, 8.169], [7.287, 2.165, 9.885], [0.322, 10.141, 9.098], [5.2, 6.271, 7.225], [8.322, 10.027, 5.404], [3.523, 3.583, 8.171], [0.594, 1.001, 9.89], [2.284, 4.023, 12.093], [0.674, 4.144, 12.33], [7.837, 7.853, 11.134], [2.605, 4.09, 5.698], [10.39, 8.672, 8.602], [1.448, 0.709, 11.248], [10.082, 8.656, 12.419], [8.375, 2.155, 11.116], [6.757, 8.924, 10.642], [9.894, 4.664, 11.471], [1.323, 4.971, 6.073], [8.034, 4.657, 5.796], [4.728, 7.453, 6.219], [4.507, 6.543, 8.673], [7.152, 0.854, 8.92], [3.943, 8.838, 6.515], [3.064, 5.258, 12.759], [4.949, 4.838, 6.521], [10.213, 4.745, 9.896], [9.481, 3.463, 7.619], [6.614, 1.457, 5.723], [8.233, 0.871, 7.701], [0.058, 4.29, 5.333], [5.844, 8.48, 9.401], [2.789, 2.544, 12.645], [4.306, 8.041, 9.245], [1.112, 4.947, 7.701], [1.286, 8.006, 6.054], [9.762, 1.731, 10.362], [3.675, 1.752, 10.307], [4.82, 10.1, 6.088], [6.773, 6.34, 7.486], [7.428, 0.455, 16.795], [10.137, 7.744, 9.891], [9.26, 3.594, 6.002], [5.319, 1.043, 6.578], [2.815, 2.851, 9.411], [3.722, 7.889, 13.187], [2.927, 1.22, 11.67], [9.29, 6.03, 7.684], [9.034, 8.709, 5.975], [0.013, 8.662, 5.325], [8.076, 6.075, 6.602], [2.578, 8.879, 5.665], [1.52, 6.485, 5.576], [8.101, 0.973, 6.078], [5.759, 9.132, 11.908], [3.727, 6.35, 13.8], [9.434, 7.674, 11.353], [8.017, 1.263, 12.378], [3.565, 8.89, 8.094], [4.25, 2.17, 6.182], [3.616, 10.446, 12.385], [7.514, 10.175, 9.966], [6.886, 5.376, 23.968], [7.89, 2.086, 18.779], [4.174, 5.613, 24.068], [4.344, 9.104, 20.341], [2.539, 5.423, 18.659], [7.839, 3.387, 15.983], [0.052, 7.224, 20.931], [4.29, 1.711, 24.108], [8.198, 0.262, 24.11], [7.185, 7.415, 16.762], [4.959, 3.559, 20.56], [9.282, 8.729, 20.262], [2.568, 0.582, 20.512], [6.955, 7.304, 23.282], [1.391, 3.569, 22.499], [5.252, 7.326, 24.501], [10.471, 3.494, 24.087], [8.023, 10.156, 19.712], [2.687, 8.722, 19.21], [8.926, 1.928, 16.884], [0.136, 8.595, 18.654], [1.381, 10.438, 18.828], [7.582, 4.142, 20.948], [5.248, 5.952, 14.134], [9.548, 9.084, 23.903], [2.499, 6.504, 21.056], [1.099, 3.835, 18.654], [8.099, 7.05, 19.579], [9.325, 1.515, 20.108], [8.014, 8.062, 24.675], [8.301, 6.186, 22.137], [9.164, 5.113, 23.662], [5.681, 1.96, 22.675], [3.833, 2.054, 19.883], [2.704, 2.12, 23.026], [4.884, 5.4, 22.253], [5.327, 0.43, 20.511], [2.319, 5.026, 23.505], [2.968, 0.002, 24.267], [8.473, 9.017, 22.193], [6.376, 3.882, 22.52], [9.582, 6.166, 11.977], [3.229, 9.27, 22.03], [10.05, 3.432, 19.891], [10.247, 6.773, 24.148], [4.163, 8.94, 23.737], [6.372, 7.226, 18.522], [6.541, 0.536, 18.566], [4.621, 3.661, 24.582], [5.482, 0.021, 24.228], [8.009, 3.3, 23.566], [4.923, 1.714, 18.203], [0.098, 10.295, 20.599], [9.1, 5.331, 20.434], [2.352, 3.671, 20.629], [9.375, 1.805, 23.445], [5.287, 5.535, 18.434], [0.196, 0.356, 24.055], [5.037, 7.227, 20.259], [4.091, 5.353, 20.194], [6.818, 0.12, 22.602], [1.427, 7.052, 19.406], [9.722, 1.049, 15.283], [2.867, 7.354, 23.963], [1.677, 0.224, 22.534], [10.475, 5.681, 18.807], [1.283, 6.831, 22.756], [5.788, 8.775, 22.334], [0.289, 1.879, 21.95], [10.48, 5.019, 22.045], [0.825, 8.8, 22.871], [8.209, 1.364, 21.789], [8.199, 9.186, 15.738], [6.147, 4.419, 15.293], [0.073, 3.405, 16.975], [10.224, 1.001, 18.31], [1.849, 10.071, 16.834], [4.054, 5.812, 16.734], [10.11, 7.423, 14.347], [2.228, 2.101, 18.488], [2.066, 8.216, 15.924], [3.741, 0.502, 16.929], [9.736, 7.3, 17.014], [5.598, 9.125, 18.556], [9.716, 10.275, 13.682], [9.41, 5.023, 15.664], [7.412, 6.748, 14.577], [8.614, 3.706, 11.653], [1.316, 1.619, 15.907], [7.826, 2.427, 14.101]]}, "structure_after_r2SCAN": {"cell_angstrom": [10.5, 10.5, 30.0], "elements": "O O O Si O O Si Si O O O O O O Si O O Si Si O O O Si O O Si Si Si Si O O O Si Si O O O O O O O O O Si O Si O O O O O O Si Si Si O Si O Si O Si O O Si O Si Si O O O O O O O Hf Hf O O O Hf O O O Hf O Hf Hf O O O O Hf O Hf O O Hf O Hf O Hf O O Hf O Hf O O O O O O Hf O O O O Hf Hf Hf O O O O O Hf O Hf O O O Hf Hf Hf O O Hf O Hf O O O O O Ag Ag O O O Ag Ag O Ag Ag Ag O Ag Ag Ag O Ag Ag", "tags": "010101000100110001111001111100000010100001110011001100111000000011110011212111122111122221111111211112222122122221112211222111121211211221221121111111111111111111", "positions_angstrom": [[1.491, 1.993, 8.948], [2.475, 4.031, 10.476], [9.067, 2.102, 5.442], [4.13, 8.967, 12.04], [9.126, 8.83, 7.599], [2.709, 6.405, 15.063], [10.117, 4.784, 8.323], [3.852, 3.66, 6.611], [1.049, 8.034, 7.666], [3.553, 8.341, 10.641], [8.272, 7.332, 5.599], [5.706, 0.946, 8.169], [7.282, 2.171, 9.878], [0.329, 10.135, 9.11], [5.2, 6.271, 7.225], [8.322, 10.027, 5.404], [3.523, 3.583, 8.171], [0.593, 1.004, 9.887], [2.274, 4.035, 12.082], [0.666, 4.161, 12.335], [7.83, 7.884, 11.193], [2.605, 4.09, 5.698], [10.39, 8.672, 8.602], [1.436, 0.736, 11.256], [10.117, 8.686, 12.38], [8.374, 2.142, 11.1], [6.752, 8.937, 10.654], [9.88, 4.663, 11.474], [1.323, 4.971, 6.073], [8.034, 4.657, 5.796], [4.728, 7.453, 6.219], [4.507, 6.543, 8.673], [7.152, 0.854, 8.92], [3.943, 8.838, 6.515], [3.061, 5.275, 12.729], [4.949, 4.838, 6.521], [10.193, 4.742, 9.9], [9.481, 3.463, 7.619], [6.614, 1.457, 5.723], [8.233, 0.871, 7.701], [0.058, 4.29, 5.333], [5.848, 8.46, 9.419], [2.777, 2.564, 12.652], [4.307, 8.042, 9.243], [1.112, 4.947, 7.701], [1.286, 8.006, 6.054], [9.757, 1.735, 10.346], [3.67, 1.76, 10.313], [4.82, 10.1, 6.088], [6.773, 6.34, 7.486], [7.457, 0.49, 16.671], [10.112, 7.736, 9.882], [9.26, 3.594, 6.002], [5.319, 1.043, 6.578], [2.812, 2.853, 9.408], [3.69, 7.917, 13.173], [2.916, 1.241, 11.675], [9.29, 6.03, 7.684], [9.034, 8.709, 5.975], [0.013, 8.662, 5.325], [8.076, 6.075, 6.602], [2.578, 8.879, 5.665], [1.52, 6.485, 5.576], [8.101, 0.973, 6.078], [5.74, 9.167, 11.907], [3.697, 6.378, 13.763], [9.432, 7.682, 11.351], [7.991, 1.167, 12.295], [3.565, 8.89, 8.094], [4.25, 2.17, 6.182], [3.597, 10.467, 12.393], [7.514, 10.166, 9.949], [6.873, 5.427, 23.855], [7.895, 2.128, 18.656], [4.161, 5.664, 23.955], [4.374, 9.121, 20.247], [2.538, 5.489, 18.545], [7.766, 3.361, 15.847], [0.049, 7.269, 20.82], [4.278, 1.761, 23.994], [8.185, 0.312, 23.997], [7.306, 7.441, 16.669], [4.932, 3.594, 20.451], [9.274, 8.767, 20.167], [2.52, 0.667, 20.385], [6.943, 7.354, 23.168], [1.379, 3.62, 22.386], [5.24, 7.377, 24.388], [10.459, 3.544, 23.974], [8.028, 10.204, 19.601], [2.703, 8.764, 19.128], [8.933, 1.993, 16.832], [0.144, 8.641, 18.558], [1.375, 10.459, 18.736], [7.578, 4.184, 20.83], [5.231, 6.02, 14.095], [9.536, 9.134, 23.79], [2.512, 6.558, 20.949], [1.126, 3.882, 18.565], [8.105, 7.096, 19.462], [9.329, 1.56, 20.023], [8.002, 8.112, 24.561], [8.288, 6.237, 22.024], [9.151, 5.164, 23.548], [5.668, 2.01, 22.561], [3.836, 2.085, 19.747], [2.692, 2.17, 22.913], [4.871, 5.451, 22.14], [5.305, 0.473, 20.369], [2.307, 5.076, 23.392], [2.956, 0.053, 24.154], [8.46, 9.067, 22.08], [6.363, 3.932, 22.406], [9.558, 6.169, 11.983], [3.228, 9.348, 21.903], [10.051, 3.474, 19.755], [10.234, 6.824, 24.034], [4.151, 8.99, 23.624], [6.378, 7.247, 18.416], [6.544, 0.563, 18.45], [4.608, 3.711, 24.469], [5.469, 0.071, 24.114], [7.996, 3.351, 23.453], [4.944, 1.75, 18.075], [0.09, 10.338, 20.496], [9.088, 5.369, 20.33], [2.326, 3.729, 20.486], [9.362, 1.856, 23.331], [5.322, 5.557, 18.34], [0.183, 0.406, 23.942], [5.088, 7.256, 20.151], [4.097, 5.389, 20.096], [6.805, 0.171, 22.489], [1.437, 7.104, 19.308], [9.769, 1.12, 15.181], [2.854, 7.404, 23.85], [1.665, 0.274, 22.421], [10.47, 5.736, 18.683], [1.271, 6.881, 22.643], [5.776, 8.825, 22.221], [0.265, 1.939, 21.828], [10.464, 5.059, 21.926], [0.813, 8.85, 22.757], [8.194, 1.416, 21.673], [8.322, 9.211, 15.735], [6.287, 4.554, 15.115], [0.06, 3.438, 16.863], [10.229, 1.04, 18.201], [1.872, 10.089, 16.743], [4.075, 5.782, 16.638], [10.209, 7.495, 14.333], [2.255, 2.166, 18.32], [2.035, 8.225, 15.859], [3.779, 0.518, 16.783], [9.714, 7.206, 16.998], [5.616, 9.144, 18.429], [9.695, 10.285, 13.655], [9.402, 4.973, 15.519], [7.422, 6.918, 14.444], [8.624, 3.674, 11.676], [1.354, 1.678, 15.785], [7.678, 2.158, 14.083]]}, "run_times": ["melt and quench of 2 cells with the learned potential PET-MAD, 64 runs (162 atoms): 2,714 to 6,648 s each on 4 vCPUs (AMD EPYC, Intel Xeon).", "r²SCAN relaxation, 126 runs (162 atoms): 126 to 1,139 s each on 16 vCPUs (AMD EPYC, Intel Xeon).", "HSE06 single point, 3 runs (162 atoms): 479 to 527 s each on 16 vCPUs (AMD EPYC)."]}